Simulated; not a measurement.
{"formula": "Mn3O4", "space_group": "I4_1/amd", "property": "surface energy and band edges", "of": {"face": "(0 0 1)", "termination": "half a plane of Mn, with Mn2O4 at 1.18 Å beneath it as cut"}, "method": {"name": "r²SCAN+U (U = 1.7 eV on Mn) on a slab, with HSE06 for the band edges that are marked so", "program": "dft", "known_error": "Magnets with a gap are untested, and on ten faces of other crystals ionisation energies were on average 0.8 eV too low in r²SCAN and 0.4 eV off in HSE06, and up to 1.7 and 1.1 too low. No slab in those tests had a U."}, "notes": ["The slab was started in the crystal's magnetic order, and no other was tried at the face.", "The band edges are the crystal's own, and leave out the face's states in the gap.", "The moments are sizes, for each element's outermost atoms, however deep those lie. Each is within a sphere whose radius is about 0.4 of its atom's shortest bond, so a change in that bond at the face changes the value by that alone.", "The cut leaves half of one plane on each side, and a face that ends in a whole plane can have very different values.", "The cut breaks 18.0 Mn–O (2.04 to 2.30 Å) bonds per nm², for the two new faces together.", "In the slab's middle, the orbitals that have a U started from the crystal's own filling. Near its faces they went on from a thinner slab's, which had started from that too. The free atoms were slightly shaken. The outer ions' other fillings weren't searched, and one may lie lower.", "The slab is bare and stoichiometric. A learned potential (PET-OMat) chose its cut and starting positions, from which r²SCAN+U relaxed it, with its middle held. A reconstruction may have been missed.", "The remaining notes are on the crystal's structure and ground state.", "In our tests on oxides, the gap in r²SCAN with a U missed measured ones by 0.5 eV on average, and was about as often too wide as too narrow.", "r²SCAN+U can choose the wrong magnetic order, or give one to a crystal that really has none."], "caution": "Some of these results are doubtful; see the notes after them.", "structure": {"origin_choice": 2, "cell": {"a": 5.78, "c": 9.478}, "sites": [["Mn", "4a", 0, 0.75, 0.125], ["Mn", "8d", 0, 0, 0.5], ["O", "16h", 0, 0.0277, 0.258]], "relaxed_in": "r²SCAN+U (U = 1.7 eV on Mn)", "starting_structure": "a measured one from the Crystallography Open Database", "slab": {"atoms": 140, "thickness_A": 23.7, "surface_cell": {"a": 8.14, "b": 8.21, "gamma": 90.0}}}, "values": {"surface_energy_J_per_m2": 0.92, "ionisation_energy_eV": 5.39, "electron_affinity_eV": 3.95, "ionisation_energy_hse06_eV": 6.07, "electron_affinity_hse06_eV": 3.31, "gap_at_face_eV": 1.25, "filled_surface_states_above_valence_top_eV": 0.18, "tensile_surface_stress_averaged_over_directions_N_per_m": 0.9, "outer_atoms_move_out_from_slab_middle_A": {"Mn": -0.9}, "moment_within_spheres_of_topmost_atoms_μB": {"Mn": 4.0}, "their_moment_within_spheres_in_the_crystal_μB": {"Mn": 4.03}}, "ground_state": {"method": "r²SCAN+U", "program": "dft", "energy_above_hull_meV_per_atom": 0, "magnetic_order": "antiferromagnetic"}, "notes_on_the_results": {"notes": ["Relaxing moves Mn atoms by up to 1.3 Å, so the values are of a face that has rearranged, and may no longer end as it was cut.", "In HSE06 the crystal and the slab may have their open shells in different states, so its band edges are less sure.", "The remaining notes are on the crystal's structure and ground state.", "In its magnetic order, a distortion strains the crystal by up to 0.5% and shifts atoms by up to 0.02 Å, which is averaged out in the structure that is given."]}, "run_times": {"this_property": ["The learned potential PET-OMat, first guess at the structure, which DFT may not use (14 atoms): 10 s on 4 vCPUs (AMD EPYC).", "The learned potential PET-OMat, screening and relaxations of candidate slabs, 3 runs (at most 96 atoms): from 46 s (1 face) to 4.5 min (12 faces) on 16 vCPUs (Intel Xeon), summing to 7.7 min.", "r²SCAN+U single point, 23 runs (spin-polarised): from 22 s (28 atoms, 54 k-points) to 13 min (84 atoms, 60 k-points, cell with vacuum) on 16 vCPUs (AMD EPYC), summing to 85 min.", "r²SCAN+U single point, 3 runs (14 atoms, spin-polarised): from 25 s (72 k-points) to 33 s (96 k-points) on 4 vCPUs (AMD EPYC), summing to 89 s.", "r²SCAN+U single point, 5 runs (spin-polarised, cell with vacuum): from 6.9 min (70 atoms, 81 k-points) to 24 min (140 atoms, 45 k-points) on 32 vCPUs (AMD EPYC), summing to 61 min.", "r²SCAN+U relaxation in a fixed cell, 13 runs (spin-polarised): from 20 s (14 atoms, 72 k-points, 5 steps) to 14 min (28 atoms, 720 k-points, 5 steps) on 16 vCPUs (AMD EPYC), summing to 54 min.", "r²SCAN+U relaxation in a fixed cell, 2 runs (spin-polarised, cell with vacuum, 6 steps): 7.2 min (84 atoms, 28 k-points) and 12 min (140 atoms, 18 k-points) on 32 vCPUs (AMD EPYC).", "r²SCAN+U single point with band energies, 2 runs (spin-polarised, cell with vacuum): 12 min (84 atoms, 60 k-points, bands at 22 k-points) and 12 min (140 atoms, 9 k-points, bands at 20 k-points) on 16 vCPUs (AMD EPYC).", "r²SCAN+U single point with band energies (14 atoms, 4×4×4 k-mesh, bands at 1 k-point, spin-polarised): 19 s on 4 vCPUs (AMD EPYC).", "r²SCAN+U single point with band energies (140 atoms, 45 k-points, bands at 17 k-points, spin-polarised, cell with vacuum): 19 min on 32 vCPUs (AMD EPYC).", "HSE06 single point with band energies (14 atoms, 4×4×4 k-mesh, bands at 3 k-points, spin-polarised): 72 s on 16 vCPUs (Intel Xeon).", "HSE06 single point (84 atoms, 4 k-points, spin-polarised, cell with vacuum): 2.1 h on 32 vCPUs (AMD EPYC).", "HSE06 single point, unfinished (84 atoms, 8 k-points, spin-polarised, cell with vacuum): 5.0 h on 32 vCPUs (AMD EPYC).", "HSE06 single point, unfinished (56 atoms, 8 k-points, spin-polarised, cell with vacuum): 10 h on 16 vCPUs (AMD EPYC).", "Together these used 485 vCPU-hours.", "These runs were for 7 cuts of its faces together."]}}